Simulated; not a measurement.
{"formula": "Si", "space_group": "Fd-3m", "property": "point defect", "of": {"defect": "interstitial Ag"}, "method": {"name": "HSE06 supercell at one k-point, with the atoms relaxed from where r²SCAN left them after a search in PBEsol, and corrected for its size, with r²SCAN's changes of energy in a larger supercell of 128 atoms", "program": "VASP 6.6.1, with our DFT code for the band gap and the permittivities, and pydefect 0.10.1 for the correction", "known_error": "Twelve levels of V to Ni in five semiconductors, none an oxide or halide, lay 0.2 eV too near the valence band on average and up to 0.75; those tests had no larger supercell, no relaxation in the hybrid and no 4d or 5d guest. This method failed a later check on impurities of many sorts, though it would have passed without the cases in Ge. It missed 11 of 52 measured levels, and we allowed at most a fifth. With each missed one put at a band edge, it was off by 17% of the gap on average, and a guess of mid-gap by 24%. That leaves out 54 more, which it hadn't settled or hadn't been run for. Of the 33 in hosts other than Ge it missed 2, and was off by 9%, against that guess's 24%."}, "notes": ["Charges from +3 to −1 were calculated, in a supercell of 54 atoms whose images lie 11.5 Å apart. There, at one mean-value k-point, away from Γ, VASP relaxed nine defect structures with PBEsol, and then, with r²SCAN, the best at each charge that the defect held. A relaxation stops, often at its first step in the second functional, once it is predicted to gain under 4 meV more in the first or 8 meV in the second, and that gain is counted. One that runs out of steps may have up to 50 meV left. The size correction (after Kumagai and Oba) uses a static permittivity of 11.7.", "Where Ag has a partly filled d or f shell, its levels are less sure, since its starting structures and spins come from semilocal functionals, and a hybrid too can misplace such a shell.", "Only its likeliest places were calculated, so a lower one may have been missed. Only the nearest neighbours are listed, so longer bonds may be left out.", "A shallow level's depth isn't the hybrid's own, since the model takes its mass and permittivity from the study in r²SCAN."], "structure": {"origin_choice": 2, "cell": {"a": 5.444}, "sites": [["Si", "8a", 0.125, 0.125, 0.125]], "relaxed_in": "r²SCAN", "starting_structure": "a measured one from the Crystallography Open Database"}, "values": {"host_band_gap_eV": 1.15, "stable_charges": [1, 0], "transition_levels": [{"charges": "+1/0", "above_valence_band_eV": 1.12, "below_conduction_band_eV": 0.03, "kind": "shallow donor"}]}, "ground_state": {"method": "r²SCAN", "program": "our DFT code", "energy_above_hull_meV_per_atom": 0, "magnetic_order": "none"}, "notes_on_the_results": {"notes": ["VASP then relaxed the perfect cell and four of the defect's structures in HSE06, on the same lattice. The perfect cell's atoms hardly moved. The valence-band top is the perfect cell's highest level, moved by r²SCAN's step from its k-point to the true top, and the gap of 1.1 eV is HSE06's by our DFT code.", "With r²SCAN, VASP also relaxed the states that are stable or nearly so in a larger supercell, of 128 atoms whose images lie 15.4 Å apart, and corrected them likewise. That changed their energies by −0.03 eV at +1. HSE06 wasn't run in that cell, and its energies at those charges are given the same changes.", "As the Fermi level rises through the gap, the defect's charge goes from +1 to 0. (+1/0) is shallow: no deeper state of its electron was found, and a hydrogen-like model with a calculated band mass of 0.28 free-electron masses binds it by roughly 0.028 eV. No negative state was found to be stable in the gap.", "Counting from the valence-band top, the study from r²SCAN's energies, in the same gap, has (+1/0) shallow, about 0.028 eV from the conduction-band bottom by a hydrogen-like model.", "At a charge of +1, it has 10 Si at 2.48 to 2.82 Å.", "The defect's own relaxation in HSE06 gained 0.01 eV at +1, 0.00 eV at 0 and 0.00 eV at −1.", "The functionals r²SCAN, HSE06 and DD-RSH-CAM agree that this defect can turn positive (a donor level), and that it is stable at a charge of +1 and 0. A level counts here however deep it is, and needn't dope the crystal. The one level that can be compared is (+1/0): r²SCAN, HSE06 and DD-RSH-CAM make it shallow by the same hydrogen-like model, and differ by 1% of the gap. These results aren't independent: each hybrid starts from r²SCAN's structures and spins and tries no other charge, and r²SCAN takes HSE06's band edges.", "Across a series of dopants between the atoms in this crystal, r²SCAN, HSE06 and DD-RSH-CAM mostly agree on the trend of the levels that all three give as values. Among 7 dopants, 17 pairs of those levels have the same charges and lie at least 5% of the gap apart in some functional, and all three put 15 of these pairs in the same order. That leaves out any level that one of them doesn't settle, on which they may agree less. On whether a dopant can turn positive, negative, both or neither anywhere in the gap, they agree for 14 of the 14 whose stable charges all three give.", "The remaining notes are on the crystal's structure and ground state.", "At its size, the gap in r²SCAN is typically 20 to 40% too narrow, by our tests, and can be under half the real one."]}, "run_times": {"this_property": ["Our DFT code, r²SCAN single point (2 atoms, 6×6×6 k-mesh): 5 s on 4 vCPUs (Intel Xeon).", "Our DFT code, HSE06 single point with band energies (2 atoms, 7×7×7 k-mesh, bands at 3 k-points): 4 s on 16 vCPUs (Intel Xeon).", "Our DFT code, r²SCAN single point with band energies (2 atoms, 432 k-points, bands at 4 k-points): 5 s on 4 vCPUs (Intel Xeon).", "Our DFT code, r²SCAN DFPT Γ-point phonons, permittivity and Born charges with their ground state (2 atoms, 7×7×7 k-mesh, 12×12×12 k-mesh for the density and further k-points of its own for the field's response): 14 s on 4 vCPUs (Intel Xeon).", "pydefect, finite-size charge corrections, 12 runs: 2 to 3 s each on 4 vCPUs (AMD EPYC), summing to 28 s.", "Its runs, timed or not, include those on the perfect crystal, and the semilocal search for the defect's structures."]}}